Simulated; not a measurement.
{"formula": "KGd2CuS4", "space_group": "Cmcm", "property": "relaxed structure and formation energy", "method": {"name": "r²SCAN", "program": "dft", "known_error": "On compounds other than oxides and halides in our tests, it missed measured formation enthalpies by 0.06 eV per atom and volumes by 1.6% on average. Its competing phases and elements may have used any of our builds. Put on one zero, their energies agreed within 0.13 meV per atom in nine of ten, but about one magnetic run in fifty ended in another state."}, "notes": ["A learned potential took the relaxation's first steps, and DFT finished it. No distortion of lower symmetry was looked for, except any that an order of spins or orbitals brings, so the crystal may be unstable against one.", "The hull is built from a list of measured and predicted phases of these elements, in the same method. Most of those were relaxed by a learned potential and then loosely by DFT, which in a few left the potential's cell as it was.", "In our tests the cohesive energies of 22 transition metals missed by 0.4 eV per atom on average, and a compound carries its elements' errors in proportion.", "A label such as S1 counts that element's sites, in the structure's order.", "Our list of phases has no other structure of this formula, so none was compared.", "The gap in r²SCAN is typically 20 to 30% too narrow, by our tests.", "r²SCAN can choose the wrong magnetic order, or give one to a crystal that really has none."], "values": {"formation_energy_eV_per_atom": -1.899, "energy_above_hull_meV_per_atom": 0, "cohesive_energy_eV_per_atom": 4.97, "band_gap_eV": 1.21, "gap_is_direct": false, "least_direct_gap_eV": 1.29, "density_g_per_cm3": 4.86, "volume_Å3_per_atom": 23.31, "magnetic_order": "antiferromagnetic", "kind_of_order_is_decided_in_this_method": true, "net_moment_μB_per_formula_unit": 0.0, "dimensions_of_bonding": 3, "is_polar": false, "nearest_neighbours_Å": {"Cu–S": 2.32, "Gd–S": 2.73, "K–S": 3.14}, "neighbours": {"K": "8 S (2 at 3.14, 4 at 3.26 and 2 at 3.74 Å) and 3 Cu at 3.69 Å [1 more S at 4.37 Å]", "Gd": "6 S at 2.73 to 2.84 Å and 2 Cu at 3.29 Å [GdS₆ octahedron, angles 84 to 95°]", "Cu": "4 S (2 at 2.32 and 2 at 2.36 Å) and 4 Gd at 3.29 Å [CuS₄ tetrahedron, angles 108 to 115°]", "S1": "4 Gd at 2.84 Å and 2 K at 3.74 Å", "S2": "2 Cu at 2.36 Å (115° apart), 2 Gd at 2.73 Å and 2 K at 3.14 Å", "S3": "1 Cu at 2.32 Å, 3 Gd (2 at 2.74 and 1 at 2.78 Å) and 2 K at 3.26 Å"}, "shortest_distances_of_other_pairs_Å": {"K–K": 3.99, "Gd–Gd": 3.99, "Cu–Cu": 3.99}, "lowest_mixture_of_other_formulas": [{"formula": "K2Gd4Cu4S9", "space_group": "C2/m", "share_of_atoms": 0.594, "formation_energy_eV_per_atom": -1.627, "structure_is_by_analogy": true}, {"formula": "KGdS2", "space_group": "R-3m", "share_of_atoms": 0.25, "formation_energy_eV_per_atom": -2.147, "structure_is_from": "the Materials Project"}, {"formula": "Gd2S3", "space_group": "Pnma", "share_of_atoms": 0.156, "formation_energy_eV_per_atom": -2.356, "structure_is_from": "the Materials Project"}], "energy_above_that_mixture_meV_per_atom": -28}, "structure": {"cell": {"a": 3.986, "b": 13.591, "c": 13.768}, "sites": [["K", "4c", 0, 0.1078, 0.25], ["Gd", "8f", 0, 0.3655, 0.0623], ["Cu", "4c", 0, 0.8366, 0.25], ["S", "4a", 0, 0, 0], ["S", "4c", 0, 0.4293, 0.25], ["S", "8f", 0, 0.263, 0.6127]], "relaxed_in": "r²SCAN", "before_relaxation": {"source": "a calculated one from the Materials Project", "space_group": "Cmcm", "cell": {"a": 3.999, "b": 13.669, "c": 13.812}, "sites": [["K", "4c", 0, 0.1084, 0.25], ["Gd", "8f", 0, 0.3659, 0.0622], ["Cu", "4c", 0, 0.8371, 0.25], ["S", "4a", 0, 0, 0], ["S", "4c", 0, 0.4294, 0.25], ["S", "8f", 0, 0.2621, 0.612]]}}, "notes_on_the_results": {"notes": ["Through its 6 S, Gd shares edges with 5 Gd and 2 Cu, and corners with 3 Gd (Gd–S–Gd 143 to 180°) and 1 Cu. Through its 4 S, Cu shares edges with 4 Gd, and corners with 2 Gd and 2 Cu (Cu–S–Cu 115°). That count leaves out K.", "The formation energy is relative to bcc K, ferromagnetic hcp Gd, fcc Cu and orthorhombic S₈.", "The relaxed crystal is itself among the listed phases, one from the Materials Project, and the Materials Project or the COD lists a sample in its space group.", "The band gap is indirect, from Γ to the zone-boundary point k = (0, 1, 0). The least direct gap lies at the zone-boundary point k = (0, 1, 0). Here k is in the reciprocal axes of the conventional cell."]}, "run_times": {"relaxation_and_ground_state": ["r²SCAN single point (16 atoms, 24 k-points, spin-polarised): 24 s on 4 vCPUs (AMD EPYC).", "r²SCAN single point, 17 runs (spin-polarised): from 12 s (16 atoms, 96 k-points) to 48 s (32 atoms, 48 k-points, light settings) on 16 vCPUs (AMD EPYC), summing to 6.3 min.", "r²SCAN relaxation (16 atoms, 80 k-points, spin-polarised, 5 steps): 20 s on 16 vCPUs (AMD EPYC).", "r²SCAN single point with band energies, 3 runs (16 atoms, 96 k-points, spin-polarised): from 27 s (bands at 10 k-points) to 91 s (bands at 82 k-points) on 16 vCPUs (AMD EPYC), summing to 2.5 min.", "Together these used 2.5 vCPU-hours."]}}